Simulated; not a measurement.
{"step": "Co(acac)* + H* → Co* + Hacac*", "abbreviations": {"Hacac": "acetylacetone (enol), C5H8O2", "acac": "acetylacetonate, C5H7O2"}, "face": "CoAl(110)", "about": "Part of a network of reactions for the thermal atomic layer deposition of CoAl on itself. The slab was cut from the crystal at rev-vdW-DF2's lattice (a = 2.839 Å), and is 6.2 Å thick, with its lowest 50% of atoms held and Al and Co outermost. It's the face that NiAl and RhAl have lowest in rev-vdW-DF2, and its surface energy is 5% above that of CoAl's own lowest, (210), at the middle of the film's range of chemical potentials. In rev-vdW-DF2's tests of this slab with Cl, CO and an adatom, a finer k-mesh than the energies' moved an energy of adsorption by up to 0.02 eV (0.8%), a wider cell (where the site was the same) by 0.006 eV (0.3%), and more held layers by 0.04 eV (1.9%), where the percentages are of those energies' mean size. The clean slab has no moment in rev-vdW-DF2, but r²SCAN+rVV10 has a magnetic state that is 41 meV an atom lower, which isn't used.", "method": "Plane-wave PAW DFT in our DFT code. rev-vdW-DF2 made the structures and vibrations, from starts that learned potentials proposed, and r²SCAN+rVV10, optB88-vdW and RPBE are single points on those structures. optB88-vdW is close kin to rev-vdW-DF2, so their agreement shows little, and RPBE has no dispersion, so it binds large fragments too weakly. A star marks what is adsorbed. Each fragment is alone in its cell on a clean face, where a film that grows is crowded and rough. Energies are electronic, with no zero-point energy unless they say so. The slab is Al32Co32, with its lowest 32 atoms held, in a cell of 0.91 nm² by 25 Å, with a dipole correction. Its k-mesh is 2×2 shifted for structures and 3×3 shifted for energies, which are extrapolated from a Gaussian smearing of 0.2 eV. Each energy had a search for lower electronic states. rev-vdW-DF2's also tested for a magnet, and the other methods have spin only where it found one. Wavenumbers are with the slab held still, so by the reduced mass the stretch of a bond to one of its atoms is too low, by up to about half where that atom is much the lighter. Reactants and products are each at their lowest found, and apart, from runs that aren't among those timed here. Atoms count as bonded within 1.22 times the sum of their covalent radii plus 0.1 Å, and hollows of different stacking aren't told apart.", "search": "The learned potential PET-MAD began 64 scans, and refined the lowest. Another learned potential climbed from 32 copies of the lowest tops. DFT tried 2 of the lowest paths, and a lower one may exist. Moves between sites and conformers are taken to be faster than the step. One calculator jumped between all these structures, which is the likely cause of any warning on its trajectory's energy.", "known_errors": ["Against 15 barriers of small molecules on Ru, Rh, Ir and NiAl, derived from measurements (three are those of functionals that match molecular beams, one of them RPBE), the mean absolute error was 0.41 eV (46% of the mean size) in rev-vdW-DF2, 0.50 (55%) in r²SCAN+rVV10, 0.35 (39%) in optB88-vdW and 0.16 (18%) in RPBE. On average rev-vdW-DF2 put the 7 from the gas 0.56 eV (77%) too low, the 5 splittings on the surface 0.29 eV (31%) too low and the 3 recombinations 0.28 eV (22%) too high. In rev-vdW-DF2, 29 differences between them of over 0.2 eV (0.87 on average) were 58% off, and 86% had the right sign. So rev-vdW-DF2 missed our pass mark (0.2 eV and 25%, with differences under 50% off and 85% right in sign). RPBE met it. Trends between faces are barely tested. No measured case had a halogen, a precursor or a large ligand, or was on Mo or a silicide.", "In all 26 whole reactions that were checked against tabulated enthalpies (of metal halides, carbonyls and RuO₄), all four methods put the way from the gaseous precursor to the film too far uphill, by a mean 1.6 to 1.9 eV a molecule (47% to 57% of the mean size). Their spread doesn't show this error, and how it's shared among the steps is unknown.", "A random 162 steps were searched again on PET-MAD alone, about three times as hard and from another seed. In rev-vdW-DF2 its top was over 0.1 eV lower (about 14% of a typical barrier) in 24, and that much higher in 11. Only 10 of the lower ones were converged saddles that lead to the products, and those were at most 0.5 eV lower.", "As a test of the program alone, VASP made r²SCAN+rVV10 single points on the same structures for 1099 steps of smaller fragments without spin. Its barriers differed from our DFT code's by a mean 0.004 eV (0.6% of their mean size), and by at most 0.03."], "outcome": "On the lowest proposed path DFT couldn't converge this step's saddle, so the barrier is only an estimate, which may be too high or too low. The top is no stationary point: DFT relaxed it with its reacting coordinates held where PET-MAD's path was highest, and with springs on any other bond within the adsorbate that was about to part. ", "reaction_energy_eV": {"rev-vdW-DF2": 1.03, "optB88-vdW": 1.07, "RPBE": 1.14, "signs": "agree"}, "in_rev-vdW-DF2": {"apart": {"Co(acac)*": "Co to 2 Al and 2 Co; C to 1 Co (×2); O to 2 Al and 1 Co", "H*": "H to 2 Co", "Co*": "Co to 2 Al and 2 Co", "Hacac*": "C to 1 Co (×3); O to 2 Al and 1 Co; O to 1 Al"}, "at_the_top": {"bonds_to_the_slab_Å": {"Co1–Co(s)": [2.2, 2.22], "Co1–Al(s)": [2.56, 2.57], "O7–Al(s)": [1.96], "O7–Co(s)": [2.0]}, "own_bonds_Å": {"C2–C6": 1.49, "C6–O7": 1.31, "C6–C8": 1.41, "C8–C10": 1.37, "C10–C11": 1.49, "C10–O15": 1.36}, "bader_charge_e": -0.79, "bader_charges_e": {"Co1": -0.42, "C2": 0.01, "C6": 0.65, "O7": -1.29, "C8": -0.01, "C10": 0.51, "C11": 0.02, "O15": -1.08}, "work_function_eV": {"clean": 5.0, "with_it": 2.77}, "d_band_centre_of_the_bonded_atoms_when_clean_eV": -0.72, "moment_of_the_cell_μB": 4.24, "largest_move_of_a_slab_atom_Å": 0.11, "wavenumbers_cm-1": "19 42 53 73 92 105 111 129 144 153 158 204 227 234 290 357 408 468 546 561 601 822 836 920 991 1001 1011 1016 1135 1224 1295 1334 1354 1367 1374 1415 1420 1424 1445 1620 2889 2912 2936 2955 3015 3035 3080 3751"}}, "doubts": ["Some of these results are doubtful; see the notes after them."], "notes_on_the_results": {"doubts": ["Co(acac)* has a moment, but r²SCAN+rVV10 would make the whole slab a magnet. So that method ran without spin, and its energy includes rev-vdW-DF2's change with spin, of -0.55 eV.", "Co(acac)* had the program's warning on its electronic state: lower energy magnetic state.", "Co* has a moment, but r²SCAN+rVV10 would make the whole slab a magnet. So that method ran without spin, and its energy includes rev-vdW-DF2's change with spin, of -0.68 eV.", "Co* has a moment in RPBE that differs from rev-vdW-DF2's by over 2 μB, so that energy may include the slab's own magnetism.", "Co* had the program's warning on its electronic state: unconfirmed state.", "The top has a moment, but r²SCAN+rVV10 would make the whole slab a magnet. So that method ran without spin, and its energy includes rev-vdW-DF2's change with spin, of -0.66 eV.", "The top has a moment in RPBE that differs from rev-vdW-DF2's by over 2 μB, so that energy may include the slab's own magnetism."]}, "run_times": ["a search for a fragment's poses with the learned potential PET-MAD (79 atoms): 1,433 s on 16 vCPUs (AMD EPYC).", "a search for a step's saddles with the learned potential PET-MAD (80 atoms): 4,809 s on 16 vCPUs (AMD EPYC).", "rev-vdW-DF2 search for a saddle and its ends in our DFT code, with the learned potential PET-MAD choosing the steps (80 atoms): 10,371 s on 16 vCPUs (AMD EPYC).", "rev-vdW-DF2 relaxation of a slab in our DFT code (64 atoms): 17 s on 16 vCPUs (AMD EPYC).", "rev-vdW-DF2 single point on a slab in our DFT code, with a search for lower electronic states, 4 runs (64 to 80 atoms): 11 to 398 s each on 16 vCPUs (AMD EPYC, Intel Xeon).", "r²SCAN+rVV10 single point on a slab in our DFT code, with a search for lower electronic states, 2 runs (64 to 80 atoms): 66 to 118 s each on 16 vCPUs (AMD EPYC).", "optB88-vdW single point on a slab in our DFT code, with a search for lower electronic states, 2 runs (64 to 80 atoms): 23 to 711 s each on 16 vCPUs (AMD EPYC, Intel Xeon).", "RPBE single point on a slab in our DFT code, with a search for lower electronic states, 2 runs (64 to 80 atoms): 18 to 759 s each on 16 vCPUs (AMD EPYC, Intel Xeon).", "searches for saddles and their ends with a learned potential, and not DFT (80 atoms): 37 s on one shared H100.", "rev-vdW-DF2 force constants of an adsorbate by finite differences in our DFT code, 3 runs (80 atoms): 448 to 893 s each on 16 vCPUs (AMD EPYC, Intel Xeon)."]}